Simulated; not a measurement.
{"series": "Interstitial Cu at the dislocations of Si", "what_changes": "the dislocation", "about": "These values are gathered from the members' own records, and the series may have further members that aren't given here. A pair of members is compared in the methods that have both. The methods disagree on it if two put it in opposite orders, each by more than any stated margin, and it's otherwise too close to tell if one is within that margin. Signs are counted likewise. A percentage is null where the mean size is within the margin. Agreement between methods doesn't show that they're right.", "quantities": [{"quantity": "the binding energy at the best place found, with the Fermi level at mid-gap unless a note says otherwise, in eV (positive for attraction)", "methods_and_checks": ["Plane-wave PAW DFT, on periodic arrays of dislocations 1 to 4 nm apart. r²SCAN relaxed the structures, and the other methods are single points. This kind of calculation missed its small check against measurements. In Si, r²SCAN binds neutral O 44% and neutral B 90% more strongly than measured, and neutral Au 53% more weakly, though measurements average over sites. A weaker check of sites, mostly against images of nitride alloys, passed with 9 of 10: in eight cases in GaN, AlN and diamond (four from one experiment) r²SCAN puts the solute on the observed side of the core, as its size alone would, and in GaN it picks the dislocation that gathers more Al, but not the one that gathers more Mg. Binding energies in other hosts, and the charge levels, are unchecked."], "members": [{"member": "30° Shockley partial", "note": "Its charge is +1 at the core and +1 in the perfect crystal.", "r²SCAN": 0.42, "HSE06": 0.32, "dielectric-dependent r²SCAN hybrid": 0.41}, {"member": "90° Shockley partial (double period)", "note": "Its charge is +1 at the core and +1 in the perfect crystal.", "r²SCAN": 0.39, "HSE06": 0.38, "dielectric-dependent r²SCAN hybrid": 0.38}, {"member": "90° Shockley partial (single period)", "note": "Its charge is +1 at the core and +1 in the perfect crystal. Its record lists doubts.", "r²SCAN": 0.43, "HSE06": 0.39, "dielectric-dependent r²SCAN hybrid": 0.41}, {"member": "Frank partial of interstitial type", "note": "Its charge is +1 at the core and +1 in the perfect crystal.", "r²SCAN": 0.6, "HSE06": 0.49, "dielectric-dependent r²SCAN hybrid": 0.57}, {"member": "Frank partial of vacancy type", "note": "Its charge is +1 at the core and +1 in the perfect crystal.", "r²SCAN": 0.52, "HSE06": 0.41, "dielectric-dependent r²SCAN hybrid": 0.49}, {"member": "perfect 60° dislocation (glide set)", "note": "Its charge is +1 at the core and +1 in the perfect crystal. In r²SCAN the clean cell would itself take up charge at that Fermi level, so the neutral line isn't the true reference there.", "r²SCAN": 0.5, "HSE06": 0.43, "dielectric-dependent r²SCAN hybrid": 0.47}, {"member": "Lomer edge dislocation", "note": "Its charge is +1 at the core and +1 in the perfect crystal. Its record lists doubts."}, {"member": "perfect screw dislocation (glide set)", "note": "Its charge is +1 at the core and +1 in the perfect crystal. Its record lists doubts.", "r²SCAN": 0.54, "HSE06": 0.55, "dielectric-dependent r²SCAN hybrid": 0.53}]}]}